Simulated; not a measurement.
{"formula": "La2YPd9", "space_group": "P4/mmm", "property": "relaxed structure and formation energy", "method": {"name": "r²SCAN", "program": "dft", "known_error": "On alloys and other crystals with few anions or none in our tests, it missed measured formation enthalpies by 0.05 eV per atom and volumes by 1.5% on average. Its competing phases and elements may have used any of our builds. Put on one zero, their energies agreed within 0.13 meV per atom in nine of ten, but about one magnetic run in fifty ended in another state."}, "notes": ["A learned potential took the relaxation's first steps, and DFT finished it. No distortion of lower symmetry was looked for, except any that an order of spins or orbitals brings, so the crystal may be unstable against one.", "The hull is built from a list of measured and predicted phases of these elements, in the same method. Most of those were relaxed by a learned potential and then loosely by DFT, which in a few left the potential's cell as it was.", "In our tests the cohesive energies of 22 transition metals missed by 0.4 eV per atom on average, and a compound carries its elements' errors in proportion.", "The states at the Fermi level are averaged over about 0.1 eV.", "A label such as Pd1 counts that element's sites, in the structure's order.", "The formation energy is relative to double hcp La, hcp Y (ferromagnetic in r²SCAN, unlike the real metal; the moments lower that metal by about 40 meV per Y atom) and fcc Pd (ferromagnetic in r²SCAN, unlike the real metal; the moments lower that metal by about 10 meV per Pd atom).", "Our list of phases has no other structure of this formula, so none was compared."], "values": {"formation_energy_eV_per_atom": -0.84, "energy_above_hull_meV_per_atom": 1, "cohesive_energy_eV_per_atom": 4.91, "band_gap_eV": 0.0, "states_at_fermi_level_per_eV_per_atom": 0.24, "unenhanced_sommerfeld_coefficient_mJ_per_K2_per_mol_of_atoms": 0.56, "density_g_per_cm3": 10.14, "volume_Å3_per_atom": 18.08, "magnetic_order": "none", "dimensions_of_bonding": 3, "is_polar": false, "nearest_neighbours_Å": {"Pd–Pd": 2.89, "Y–Pd": 2.89, "La–Pd": 2.95}, "neighbours": {"La": "12 Pd (4 at 2.95, 4 at 2.96 and 4 at 2.98 Å) [cuboctahedron]", "Y": "12 Pd (8 at 2.89 and 4 at 2.95 Å) [cuboctahedron]", "Pd1": "8 Pd at 2.89 Å and 4 Y at 2.95 Å [cuboctahedron]", "Pd2": "8 Pd (4 at 2.95 and 4 at 2.96 Å) and 4 La at 2.98 Å [cuboctahedron]", "Pd3": "4 La at 2.95 Å and 8 Pd (4 at 2.96 and 4 at 2.98 Å) [cuboctahedron]", "Pd4": "2 Y at 2.89 Å, 8 Pd (2 at 2.89, 4 at 2.95 and 2 at 2.98 Å) and 2 La at 2.96 Å [cuboctahedron]"}, "lowest_mixture_of_other_formulas": [{"formula": "LaPd3", "space_group": "Pm-3m", "share_of_atoms": 0.667, "formation_energy_eV_per_atom": -0.82, "structure_is_from": "the Materials Project"}, {"formula": "YPd3", "space_group": "Pm-3m", "share_of_atoms": 0.333, "formation_energy_eV_per_atom": -0.883, "structure_is_from": "the Materials Project"}], "energy_above_that_mixture_meV_per_atom": 1}, "structure": {"cell": {"a": 4.169, "c": 12.481}, "sites": [["La", "2g", 0, 0, 0.3291], ["Y", "1a", 0, 0, 0], ["Pd", "1c", 0.5, 0.5, 0], ["Pd", "2e", 0, 0.5, 0.5], ["Pd", "2h", 0.5, 0.5, 0.3311], ["Pd", "4i", 0, 0.5, 0.1607]], "relaxed_in": "r²SCAN", "before_relaxation": {"source": "a calculated one from the Alexandria database", "space_group": "P4/mmm", "cell": {"a": 4.207, "c": 12.561}, "sites": [["La", "2g", 0, 0, 0.3294], ["Y", "1a", 0, 0, 0], ["Pd", "1c", 0.5, 0.5, 0], ["Pd", "2e", 0, 0.5, 0.5], ["Pd", "2h", 0.5, 0.5, 0.3313], ["Pd", "4i", 0, 0.5, 0.1613]]}}, "notes_on_the_results": {"notes": ["The relaxed crystal is itself among the listed phases, one from Alexandria.", "No lower state came from starting with parallel spins."]}, "run_times": {"relaxation_and_ground_state": ["The learned potential PET-MAD, first guess at the structure, which DFT may not use (12 atoms): 14 s on 4 vCPUs (Intel Xeon).", "r²SCAN single point, 5 runs (12 atoms): from 10 s (144 k-points, light settings) to 21 s (392 k-points) on 4 vCPUs (AMD EPYC), summing to 78 s.", "r²SCAN relaxation (12 atoms, 243 k-points, 5 steps): 12 s on 16 vCPUs (AMD EPYC).", "r²SCAN single point with band energies (12 atoms, 196 k-points, bands at 121 k-points): 12 s on 16 vCPUs (AMD EPYC).", "Together these used 13 vCPU-minutes."]}}